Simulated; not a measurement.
{"formula": "AgTaTeO6", "space_group": "P-31c", "property": "electric field gradients and quadrupole couplings", "method": {"name": "r²SCAN", "program": "dft", "known_error": "In our tests on 74 crystals, 83 quadrupole couplings of various elements lay typically 10% from the measured ones, and within 25% four times in five, though small ones can be far off."}, "notes": ["The gradients are for atoms at rest. Vzz is the tensor's principal value of largest size. A coupling is the size of eQVzz/h, for the isotope's tabulated quadrupole moment Q (Stone, IAEA, INDC(NDS)-0833, 2021).", "Spin–orbit coupling is left out, which can move the gradients at and beside Ta and Te. In our tests it moved some heavy elements' by next to nothing, and Bi's in Bi₂Se₃ by over half.", "The remaining notes are on the crystal's structure and ground state.", "r²SCAN puts Cu's and Ag's filled d levels too high, so such a compound's gap is typically 0.8 to 1.5 eV too narrow, and can close."], "structure": {"cell": {"a": 5.292, "c": 10.195}, "sites": [["Ag", "2b", 0, 0, 0], ["Ta", "2c", "1/3", "2/3", 0.25], ["Te", "2d", "2/3", "1/3", 0.25], ["O", "12i", 0.0089, 0.3876, 0.6446]], "relaxed_in": "r²SCAN", "starting_structure": "a calculated one from the Alexandria database"}, "values": {"sites": {"Ag": {"Vzz_1e21_V_per_m2": -0.061, "asymmetry": 0.0}, "Ta": {"Vzz_1e21_V_per_m2": 17.6, "asymmetry": 0.0, "isotope": "181Ta", "quadrupole_coupling_size_MHz": 1348, "highest_NQR_line_MHz": 289}, "Te": {"Vzz_1e21_V_per_m2": 1.31, "asymmetry": 0.0}, "O": {"Vzz_1e21_V_per_m2": 9.15, "asymmetry": 0.37, "Vzz_axis": "towards a neighbouring Te", "isotope": "17O", "quadrupole_coupling_size_MHz": 5.66, "highest_NQR_line_MHz": 1.66}}}, "ground_state": {"method": "r²SCAN", "program": "dft", "energy_above_hull_meV_per_atom": 36, "magnetic_order": "none"}, "notes_on_the_results": {"notes": ["By Löwdin's projections, O's p orbital along the axis of Vzz holds 1.52 electrons, and the two across it 1.74 each on average. These counts move charge from anions to cations, so they compare only between sites with like neighbours, and to about 0.03 electron. In our tests such counts followed large changes of a gradient, but not always those of about 10%."]}, "run_times": {"this_property": ["r²SCAN single point with electric field gradients (18 atoms, 196 k-points): 15 s on 4 vCPUs (AMD EPYC).", "r²SCAN single point (18 atoms, 196 k-points): 19 s on 4 vCPUs (AMD EPYC).", "Together these used 2.3 vCPU-minutes."]}}